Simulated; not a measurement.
{"fragment": "Co(CO)3(NO)", "formula": "CoC3NO4", "covered_by": "CO*, 4 in the cell, or 3.6 a nm²", "face": "CoSi₂(111)", "about": "Part of a network of reactions for the thermal atomic layer deposition of CoSi2 on itself. The slab was cut from the crystal at rev-vdW-DF2's lattice (a = 5.349 Å), and is 10.7 Å thick, with its lowest 50% of atoms held and Si outermost. In rev-vdW-DF2 it had the lowest surface energy of 18 endings of 9 low-index faces that aren't polar, each in its smallest cell, at chemical potentials midway between those of the film's equilibria with its two neighbouring solids. In rev-vdW-DF2's tests of this slab with Cl, CO and an adatom, a finer k-mesh than the energies' moved an energy of adsorption by up to 0.02 eV (1.6%), a wider cell (where the site was the same) by 0.01 eV (1.2%), and more held layers by 0.09 eV (7.5%), where the percentages are of those energies' mean size.", "method": "Plane-wave PAW DFT in our DFT code. rev-vdW-DF2 made the structures and vibrations, from starts that learned potentials proposed, and r²SCAN+rVV10, optB88-vdW and RPBE are single points on those structures. optB88-vdW is close kin to rev-vdW-DF2, so their agreement shows little. RPBE has no dispersion, so it binds large fragments too weakly, to the slab and to each other. A star marks what is adsorbed. Energies are electronic, with no zero-point energy unless they say so. PET-MAD ran with D3 dispersion. The slab is Co36Si72, with its lowest 54 atoms held, in a cell of 1.12 nm² by 30 Å, with a dipole correction. Its k-mesh is 2×2 shifted for structures and 3×3 shifted for energies, which are extrapolated from a Gaussian smearing of 0.2 eV. Each energy had a search for lower electronic states. rev-vdW-DF2's also tested for a magnet, and the other methods have spin only where it found one. In a bond or a structure the slab's atoms are marked (s) and the layer's (l), and z is from the slab's highest atom under the layer alone. Atoms count as bonded within 1.22 times the sum of their covalent radii plus 0.1 Å, and hollows of different stacking aren't told apart. Wavenumbers are with the slab held still, so by the reduced mass the stretch of a bond to one of its atoms is too low, by up to about half where that atom is much the lighter. The layer is held still too, so the stretch of a heavy atom's bond to one of its light atoms can be several times too low. The layer's copies are spectators, and whatever the equation names is added to them. Every structure has that same count, which stay whole on the slab but are arranged anew, and its energy is taken against the layer alone, as its own search arranged it, which needn't be the lowest way. What is added can squeeze the spectators into the rest of a small cell, which can cost more than on a wide face at this coverage. Only a metal atom that is added, bare or in a complex, may bond to spectators, and not if one of its ligands is their like. Any other bond to one counts as another species, and so as another step. Whether such a layer would form, or last at a process's temperature, isn't tested here.", "the_layer_alone_in_rev-vdW-DF2": {"copies_by_their_bonds": {"C to 1 Co": 4}}, "known_errors": ["Against 9 binding energies of H, O and small molecules on Ru, Rh and Ir, derived from measurements, the mean absolute error was 0.33 eV (29% of the mean size) in rev-vdW-DF2, 0.49 (43%) in r²SCAN+rVV10, 0.33 (29%) in optB88-vdW and 0.29 (25%) in RPBE. In rev-vdW-DF2, all of them were too strong. RPBE's error is mostly that of NH₃ and two alkanes, which it binds too weakly or not at all. In rev-vdW-DF2, 7 differences between them of over 0.2 eV (0.61 on average) were 25% off, and 100% had the right sign. So rev-vdW-DF2 missed our pass mark (0.2 eV and 25%, with differences under 50% off and 85% right in sign). Trends between faces are barely tested. No measured case had a halogen, a precursor or a large ligand, or was on Mo or a compound.", "In all 26 whole reactions that were checked against tabulated enthalpies (of metal halides, carbonyls and RuO₄), all four methods put the way from the gaseous precursor to the film too far uphill, by a mean 1.6 to 1.9 eV a molecule (47% to 57% of the mean size). Their spread doesn't show this error, and how it's shared among the steps is unknown.", "That check is of clean faces. Among spectators only two values were checked, water's binding among O on Ru and CO's barrier to burning among O on Rh (with 0.44 of a layer, against the measured 0.5), and the mean absolute error was 0.18 eV (20% of the mean size) in rev-vdW-DF2, 0.33 (37%) in r²SCAN+rVV10, 0.18 (21%) in optB88-vdW and 0.27 (30%) in RPBE. These are too few for a pass.", "A lower arrangement may exist. A fragment that is no step's reactant has seldom had such a start.", "Of 161 random states and tops on covered faces, a search twice as long from another seed found one lower by over 0.1 eV for 29 (18%), by 1.12 eV at most, and only a higher one for 25. It found one for 1 of the 2 that had none.", "In 14 random cases with no spin in the narrower cells, VASP's r²SCAN+rVV10 gave the saddles' heights over their two ends within 0.008 eV of this program's on average (1.0% of their mean size), and 0.04 eV at worst."], "search": "The learned potential PET-MAD relaxed 56 starts, and then 32 changes to the lowest. The starts brought the free molecule down onto the layer or into a hole in it, or took its poses from the clean face, so a lower form may lie behind a barrier. Another learned potential relaxed the lowest again. DFT relaxed 5 of the proposed structures. The given state is from one that was taken from the path of a step.", "reaction": "Co(CO)3(NO)(g) → Co(CO)3(NO)*", "its_energy_eV": {"covered": {"rev-vdW-DF2": -0.56, "r²SCAN+rVV10": -0.83, "optB88-vdW": -0.69, "RPBE": 0.98, "range": "1.81 eV, 237% of their mean size (0.27 eV without RPBE)", "signs": "differ, but only by RPBE's"}, "clean": {"rev-vdW-DF2": -0.39, "r²SCAN+rVV10": -0.46, "optB88-vdW": -0.52, "RPBE": 0.21}}, "rise_from_the_clean_face_eV": {"rev-vdW-DF2": -0.17, "r²SCAN+rVV10": -0.37, "optB88-vdW": -0.17, "RPBE": 0.77, "range": "1.14 eV, 308% of their mean size (0.20 eV without RPBE)", "signs": "differ, but only by RPBE's"}, "in_rev-vdW-DF2": {"bonded": "Co to 1 Co and 1 Si; N to 1 Si", "bonded_on_the_clean_face": "no bond to the slab", "bonds_to_the_slab_Å": {"Co1–Si(s)": [2.65], "Co1–Co(s)": [2.79], "N8–Si(s)": [1.83]}, "own_bonds_Å": {"Co1–C2": 1.8, "C2–O3": 1.15, "Co1–C4": 1.79, "C4–O5": 1.14, "Co1–C6": 1.81, "C6–O7": 1.15, "Co1–N8": 1.96, "N8–O9": 1.23}, "bader_charge_e": -0.63, "bader_charges_e": {"Co1": 0.62, "C2": 0.92, "O3": -1.1, "C4": 1.03, "O5": -1.07, "C6": 0.94, "O7": -1.09, "N8": -0.47, "O9": -0.41}, "work_function_eV": {"the_layer_alone": 5.38, "with_it": 5.36}, "to_the_nearest_spectators_Å": ["N8–C(l) 2.93", "C4–O(l) 2.95", "C2–C(l) 3.09"], "structure_Å": "Co1 0.00 0.00 2.06; C2 1.38 1.12 2.36; O3 2.15 1.83 2.83; C4 -0.75 0.74 3.50; O5 -1.16 1.12 4.50; C6 0.73 -1.52 2.70; O7 1.15 -2.41 3.30; N8 -1.73 -0.87 1.78; O9 -2.51 -1.12 2.70; Co(s) -0.03 -0.31 -0.72; Si(s) 0.01 1.78 0.09; Si(s) -1.95 -1.31 0.01; C(l) -1.90 -3.78 1.43; O(l) -2.08 3.22 2.58; C(l) 3.87 -0.46 1.44"}, "notes": ["Co(CO)3(NO)* is bound differently on the clean face (no bond to the slab), so the two faces' values are of unlike states."], "run_times": ["a search for a fragment's layers with the learned potential PET-MAD (144 atoms): 5,457 s on 16 vCPUs (AMD EPYC).", "anneals by molecular dynamics, and relaxations with a learned potential, and not DFT (116 atoms): 148 s on one shared H100.", "relaxations with a learned potential, and not DFT, 2 runs (116 to 125 atoms): 1 s each on one shared H100.", "rev-vdW-DF2 relaxation of a slab in our DFT code, 9 runs (116 to 125 atoms): 117 to 1,268 s each on 16 vCPUs (AMD EPYC, Intel Xeon).", "rev-vdW-DF2 single point on a slab in our DFT code, with a search for lower electronic states, 4 runs (116 to 125 atoms): 44 to 1,036 s each on 16 vCPUs (AMD EPYC, Intel Xeon).", "a search for a fragment's poses with the learned potential PET-MAD (117 atoms): 1,436 s on 16 vCPUs (AMD EPYC).", "a search for a fragment's poses among spectators with the learned potential PET-MAD (125 atoms): 620 s on 16 vCPUs (AMD EPYC).", "r²SCAN+rVV10 single point on a slab in our DFT code, with a search for lower electronic states, 2 runs (116 to 125 atoms): 214 to 807 s each on 16 vCPUs (AMD EPYC, Intel Xeon).", "optB88-vdW single point on a slab in our DFT code, with a search for lower electronic states, 2 runs (116 to 125 atoms): 160 to 165 s each on 16 vCPUs (AMD EPYC, Intel Xeon).", "RPBE single point on a slab in our DFT code, with a search for lower electronic states, 2 runs (116 to 125 atoms): 39 to 137 s each on 16 vCPUs (AMD EPYC, Intel Xeon).", "rev-vdW-DF2 force constants of an adsorbate by finite differences in our DFT code, 2 runs (125 atoms): 596 to 954 s each on 16 vCPUs (AMD EPYC, Intel Xeon)."]}